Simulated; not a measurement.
{"formula": "LiIO4", "space_group": "P2_1/c", "property": "band gap under pressure", "method": {"name": "r²SCAN, from cells of slightly less and more volume with the shape and atoms relaxed, at 0 K", "program": "dft", "known_error": "In our tests of r²SCAN on nine mostly stiff crystals without moments, the gap's dE/d ln V was on average 1.0 eV from the measured one and its dE/dP 7 meV per GPa, though a soft crystal's error per GPa can be many times that."}, "notes": ["The slopes leave out spin–orbit coupling, which can change them.", "The remaining notes are on the crystal's structure and ground state.", "The gap in r²SCAN is typically 20 to 30% too narrow, by our tests."], "caution": "Some of these results are doubtful; see the notes after them.", "values": {"gap_slope_with_pressure_meV_per_GPa": -5.1, "gap_slope_with_log_volume_eV": 0.15, "least_direct_gap_slope_with_log_volume_eV": -0.02, "hydrostatic_bulk_modulus_GPa": 28.7}, "structure": {"cell": {"a": 5.264, "b": 8.531, "c": 8.355, "beta": 112.83}, "sites": [["Li", "4e", 0.0821, 0.0362, 0.333], ["I", "4e", 0.3523, 0.7048, 0.5702], ["O", "4e", 0.1313, 0.6287, 0.0208], ["O", "4e", 0.2469, 0.5787, 0.3873], ["O", "4e", 0.3032, 0.2339, 0.3724], ["O", "4e", 0.3283, 0.6024, 0.7481]], "relaxed_in": "r²SCAN", "starting_structure": "a measured one from the Crystallography Open Database"}, "ground_state": {"method": "r²SCAN", "program": "dft", "energy_above_hull_meV_per_atom": 151, "band_gap_eV": 2.91, "band_gap_with_spin_orbit_eV": 2.92, "magnetic_order": "none"}, "notes_on_the_results": {"notes": ["With 2% less and more volume (steps of 0.02 in ln V), and the shape and atoms relaxed, the pressure changes by +0.61 and −0.54 GPa, which is a bulk modulus of 28.7 GPa. Each 1% of volume changes a by 0.35%, b by 0.28% and c by 0.28%, and the angles too.", "The r²SCAN gap changes by −3 meV when squeezed and by +3 meV when stretched, so dE/d ln V is 0.15 eV and dE/dP is −5.1 meV per GPa.", "The least direct gap changes by +1 meV when squeezed and by 0 meV when stretched, so its dE/d ln V is −0.02 eV and its dE/dP is 0.7 meV per GPa.", "A slope of under 1 eV in the volume is within the method's error, so even its sign is unsure."]}, "run_times": {"this_property": ["r²SCAN relaxation in a fixed cell, 9 runs (24 atoms, 120 k-points): from 13 s (4 steps) to 20 s (6 steps) on 16 vCPUs, summing to 2.5 min.", "r²SCAN single point with band energies, 3 runs (24 atoms, 36 k-points, bands at 58 k-points): 8 to 17 s each on 16 vCPUs, summing to 37 s.", "Together these used 50 vCPU-minutes."]}}